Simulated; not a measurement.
{"formula": "Ca2RhAg", "space_group": "P4/mmm", "property": "orbital make-up of the electronic states", "method": {"name": "r²SCAN, with Löwdin's projections of the states", "program": "our DFT code", "known_error": "In our tests on 61 crystals, our DFT code and VASP agreed within 0.05 eV on a centre and 1 point on a share nine times in ten, but another choice of orbitals often changes a share by 10 to 60% of itself, and typically moves a centre by 0.1 eV, or by 0.3 for an early metal's d and 0.7 for a metal's p."}, "notes": ["Our DFT code projects the states on free atoms' orbitals, made orthogonal by Löwdin's method, and our own script averages over energy, so counts and shares are approximate.", "A shell's centre is the mean energy of the middle 80% of its filled states, over all its element's atoms, and its marks are the means around their 10% and 90% points. Its count includes its share of the bonds, so a formally empty shell has one too.", "Energies are from the Fermi level, and states are counted down to −12 eV. A shell may have gaps between its marks, so its centre is a mean and needn't be a level. Weight in a distant band can pull a mark far out, and the centre too.", "Densities of states are of both spins, and are converged to about 5%, except beside narrow peaks and in dips. Those at the Fermi level are averaged over about 0.1 eV, so beside a steep edge they take in its tail.", "The rest of the states lies in shells that aren't named, such as most elements' outer s, or in no orbital, as between the atoms. Most metals' empty p shells aren't projected on, so their neighbours' counts and shares take in part of that weight.", "The empty d shell of Ca is projected on for the shares, and not for the counts.", "The d shell of Ca is wide enough to take in part of the neighbours' states, so its weight at the Fermi level can be too high."], "caution": "The crystal's structure or ground state is in some doubt; see the notes after the results.", "values": {"filled_shells": {"Rh 4d": {"electrons_per_atom": 9.0, "centre_eV": -1.43, "lower_mark_eV": -2.1, "upper_mark_eV": -0.9}, "Ag 4d": {"electrons_per_atom": 9.9, "centre_eV": -5.22, "lower_mark_eV": -5.5, "upper_mark_eV": -5.0}}, "states_at_the_fermi_level_per_eV_per_atom": 0.32, "mean_states_per_eV_per_atom_in_ranges_from_the_fermi_level": {"−1.5 to 0 eV": 1.11, "−0.3 to 0 eV": 0.38, "0 to 0.3 eV": 0.26, "0 to 1.5 eV": 0.51}, "shares_at_the_fermi_level_percent": {"Ca 3d": 31, "Rh 4d": 30, "Ag 4d": 1, "the rest": 38}, "states_at_the_fermi_level_per_eV_per_atom_of_its_element": {"Ca 3d": 0.2, "Rh 4d": 0.38, "Ag 4d": 0.019}}, "structure": {"cell": {"a": 5.041, "c": 3.455}, "sites": [["Ca", "2e", 0, 0.5, 0.5], ["Rh", "1a", 0, 0, 0], ["Ag", "1c", 0.5, 0.5, 0]], "relaxed_in": "r²SCAN", "starting_structure": "a calculated one from the Alexandria database"}, "ground_state": {"method": "r²SCAN", "program": "our DFT code", "energy_above_hull_meV_per_atom": 73, "magnetic_order": "none"}, "notes_on_the_results": {"notes": ["Within 1.5 eV of the Fermi level the density of states, per eV and atom and averaged over about 0.1 eV, is highest (2.14) at −1.20 eV. It stays above half of that from −2.03 to −0.88 eV, which reaches beyond those 1.5 eV. Within 1.5 eV of the Fermi level it is lowest (0.26) at +0.15 eV.", "The remaining notes are on the crystal's structure and ground state.", "Another structure of this formula, one from Alexandria in space group P4/mmm too but with its atoms arranged differently, lies 49 meV per atom below the crystal."]}, "run_times": {"this_property": ["Our DFT code, r²SCAN single point with density of states, 2 runs (4 atoms, 490 k-points, 3,211-point k-mesh for the density of states): 19 to 32 s each on 4 vCPUs (Intel Xeon).", "Of these, the runs added for the analysis of the shells (methods run: r²SCAN) used 2.1 vCPU-minutes.", "Of these, the runs added for the analysis of the Fermi level (methods run: r²SCAN) used 76 vCPU-seconds.", "A calculation may also rest on runs that weren't added for it."]}}